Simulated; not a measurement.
{"formula": "Pd3Zn3Al", "space_group": "R-3m", "property": "electric field gradients and quadrupole couplings", "method": {"name": "r²SCAN", "program": "our DFT code", "known_error": "In our tests on 74 crystals, 83 quadrupole couplings of various elements lay typically 10% from the measured ones, and within 25% four times in five, though small ones can be far off."}, "notes": ["The gradients are for atoms at rest. Vzz is the tensor's principal value of largest size. A coupling is the size of eQVzz/h, for the isotope's tabulated quadrupole moment Q (Stone, IAEA, INDC(NDS)-0833, 2021).", "The gradient at Pd is what is left of large parts that cancel. In our repeats of gradients over 0.3 × 10²¹ V/m² that passed our other checks, our DFT code's and VASP's sizes differed by over a quarter at 3 of 36 sites of Pd and 12 of 55 of Pt."], "caution": "Some of these results are doubtful; see the notes after them.", "structure": {"cell": {"a": 8.45, "c": 5.219}, "sites": [["Pd", "9d", 0.5, 0, 0.5], ["Zn", "9e", 0.5, 0, 0], ["Al", "3a", 0, 0, 0]], "relaxed_in": "r²SCAN", "starting_structure": "a calculated one from the Alexandria database"}, "values": {"sites": {"Pd": {"Vzz_1e21_V_per_m2": 6.8, "asymmetry": 0.26, "isotope": "105Pd", "quadrupole_coupling_size_MHz": 109, "highest_NQR_line_MHz": 32.1}, "Zn": {"Vzz_1e21_V_per_m2": 6.86, "asymmetry": 0.03, "isotope": "67Zn", "quadrupole_coupling_size_MHz": 20.2, "highest_NQR_line_MHz": 6.07}, "Al": {"Vzz_1e21_V_per_m2": 2.81, "asymmetry": 0.0, "Vzz_axis": "along c", "isotope": "27Al", "quadrupole_coupling_size_MHz": 9.97, "highest_NQR_line_MHz": 2.99}}}, "ground_state": {"method": "r²SCAN", "program": "our DFT code", "energy_above_hull_meV_per_atom": 83, "magnetic_order": "none"}, "notes_on_the_results": {"notes": ["By Löwdin's projections, Al's p orbital along the axis of Vzz holds 0.83 electrons, and the two across it 0.92 each on average. These counts move charge from anions to cations, so they compare only between sites with like neighbours, and to about 0.03 electron. In our tests an imbalance of under 0.2 electron followed the gradient poorly.", "At Pd and Zn, a coarser mesh of k-points may change the gradient by up to a quarter, or by 0.04 × 10²¹ V/m² where it is small."]}, "run_times": {"this_property": ["Our DFT code, r²SCAN single point with electric field gradients (7 atoms, 16×16×16 k-mesh): 10 s on 16 vCPUs (AMD EPYC).", "Our DFT code, r²SCAN single point with electric field gradients (7 atoms, 12×12×12 k-mesh): 17 s on 4 vCPUs (AMD EPYC).", "Our DFT code, r²SCAN single point (7 atoms, 10×10×10 k-mesh): 18 s on 4 vCPUs (AMD EPYC).", "Together these used 5.0 vCPU-minutes."]}}